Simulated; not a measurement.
{"formula": "SbSBr", "space_group": "Pnma", "property": "an insulator's quasiparticle gap, as photoemission measures it", "method": {"name": "G₀W₀, starting from the crystal as relaxed in r²SCAN+rVV10", "program": "dft", "settings": {"start": "PBE"}, "as_run": ["G₀W₀ from PBE, by the DFT code, on the structure that r²SCAN+rVV10 relaxed in the DFT code, with the screening's full dependence on frequency and without spin–orbit coupling or phonons."], "by_quantity": ["band gap, least direct gap: G₀W₀ from PBE"], "in_general": "One step of many-body perturbation theory corrects a starting functional's band edges for screened exchange and correlation. Excitons, phonons and spin–orbit coupling, which usually lower absorption edges, are left out. Started from r²SCAN it averaged 0.1 eV above 24 simple solids' measured gaps, and started from HSE06 0.3, scattering by 0.2. From r²SCAN, shallow filled d levels left gaps too narrow, by 1.4 eV in CuCl and 0.5 in ZnO, probably partly because our basis is incomplete. The DFT code calculates the quasiparticle levels. Our own scripts extrapolate them in plane waves and k-points, interpolate the corrections onto the crystal's denser bands, and for heavy atoms may estimate spin–orbit coupling from its effect in r²SCAN.", "caveats": ["One step of GW depends on its start. From PBE it usually leaves gaps too narrow, most with shallow filled d levels, or where it more than doubles PBE's gap."]}, "notes": ["G₀W₀ from PBE, by the DFT code, on the structure that r²SCAN+rVV10 relaxed in the DFT code, with the screening's full dependence on frequency and without spin–orbit coupling or phonons."], "caution": "Some of these results are doubtful; see the notes after them.", "values": {"band_gap_by_G₀W₀_from_PBE_in_eV": 2.47, "least_direct_gap_by_G₀W₀_from_PBE_in_eV": 2.66, "excess_of_the_least_direct_gap_over_the_band_gap_by_G₀W₀_from_PBE_in_eV": 0.19}, "structure": {"cell": {"a": 8.332, "b": 3.948, "c": 9.774}, "sites": [["Sb", "4c", 0.1199, 0.25, 0.1331], ["S", "4c", 0.339, 0.25, 0.4531], ["Br", "4c", 0.0129, 0.25, 0.6762]], "relaxed_in": "r²SCAN+rVV10", "starting_structure": "a measured one from the Crystallography Open Database"}, "notes_on_the_results": {"notes": ["Band gap by G₀W₀: 2.47 eV, indirect, from a point near k = (0, 0.22, 0) to a point near k = (0.25, 0, 0.33). The least direct gap is 2.66 eV, at a point near k = (0.17, 0, 0.33). Here k is in the reciprocal axes of the conventional cell.", "In PBE, G₀W₀'s two edge states lie 1.70 eV apart. With bare exact exchange in place of PBE's exchange and correlation they would lie 7.2 eV apart, so screening takes back 4.7 eV. The quasiparticles' weights Z are 0.75 at the top and 0.78 at the bottom.", "Convergence: 20 k-points, with the screening and the empty bands cut off at 100 eV, give an unconverged 2.34 eV. Extrapolating the mesh, from 8 and 20 points, changes that by 0.00 eV. Extrapolating the basis, by runs with harder PAW files and cutoffs of up to 260 eV on a coarser mesh, and by a remainder that is fitted to higher cutoffs in small cells, changes it by +0.13 eV. An edge lies between the mesh's points, where the correction is interpolated. The numerical error is about ±0.06 eV, mostly from the basis.", "Spin–orbit coupling narrows r²SCAN's gap by 0.09 eV."], "on_the_method": {"caveats": ["An edge lies between the mesh's points, where the correction is interpolated. The numerical error is about ±0.06 eV, mostly from the basis."], "uncertainty_of_the_calculation": {"band gap": "0.06 eV"}}}, "run_times": {"this_calculation": ["G₀W₀@PBE quasiparticle energies with their ground state, 4 runs (12 atoms): from 66 s (2 k-points, 786 bands, 100 eV screening cutoff) to 14 min (2 k-points, 1,635 bands, 165 eV screening cutoff) on 4 vCPUs (Intel Xeon), summing to 24 min.", "G₀W₀@PBE quasiparticle energies with their ground state, 2 runs (12 atoms): 4.9 min (20 k-points, 786 bands, 100 eV screening cutoff) and 8.6 min (2 k-points, 3,148 bands, 260 eV screening cutoff) on 16 vCPUs (Intel Xeon).", "r²SCAN+rVV10 single point with band energies (12 atoms, 36 k-points, bands at 8 k-points): 17 s on 4 vCPUs (Intel Xeon).", "r²SCAN single point, 2 runs (12 atoms): 10 s (36 k-points) and 26 s (126 k-points) on 4 vCPUs (Intel Xeon).", "r²SCAN single point with band energies (12 atoms, 36 k-points, bands at 69 k-points): 9 s on 16 vCPUs (Intel Xeon).", "r²SCAN single point with band energies, 3 runs (12 atoms, 36 k-points): from 14 s (bands at 7 k-points) to 26 s (bands at 33 k-points) on 4 vCPUs (Intel Xeon), summing to 55 s.", "r²SCAN+SOC single point with band energies (12 atoms, 36 k-points, with a search for the band edges over many further k-points): 11 s on 16 vCPUs (Intel Xeon).", "Together these used 5.4 vCPU-hours."]}}